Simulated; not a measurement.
{"reaction": "BEtCl2 → BHCl2 + C2H4", "what": "β-Hydride elimination from Et in dichloro(ethyl)borane, in the gas", "ligands": {"Et": "ethyl"}, "about": "Each species is calculated as one uncharged molecule in vacuum, in its lowest form found, whatever its form in a real solid, liquid or vapour. Molecules are chosen to fill series, and some have never been made.", "series": ["β-Hydride elimination from Et in MEtCl2, in the gas", "β-Hydride elimination from X in BCl2X, in the gas", "β-Hydride elimination from Et in BEtZ2, in the gas"], "method": {"program": "The DFT code, in Gaussian basis sets, with all electrons and scalar relativity (X2C).", "structures": "Shapes, conformers and spins were searched with the learned potential OrbMol-v2. The lowest few of each spin were then relaxed in PBE0-D3(BJ), which also gave the harmonic vibrations. That used x2c-TZVPPall on C and H, and the energies' basis on other atoms.", "energies": "Single points on those structures, each with a search for lower electronic states, in x2c-TZVPPall (quadruple zeta from K on) with added diffuse functions, and with no counterpoise correction. Open shells are unrestricted, and so is a singlet where that lowers it. Each species has the spin that is lowest in ωB97M-V, which is the main method. ωB97M(2) is a double hybrid.", "CCSD(T)": "On restricted Hartree–Fock orbitals, in x2c-TZVPPall, plus MP2's change on going to x2c-QZVPPall with added diffuse functions. Hf to Hg instead have cc-pwCVTZ-PP and cc-pwCVQZ-PP, with core potentials. The valence is correlated, with any shells just under it, and the rest is frozen. It isn't extrapolated to a complete basis.", "thermal_terms": "An ideal gas at 1 bar, of rigid rotors with PBE0-D3(BJ)'s unscaled harmonic vibrations. The entropy of modes under about 100 cm⁻¹ is damped by Grimme's formula. Only one conformer counts, so entropies and free energies of floppy molecules are rough. All the methods share these terms, and the spin–orbit shift.", "charges_and_bond_orders": "Intrinsic charges and spin populations come from the DFT code's own form of intrinsic atomic orbitals, and bond orders are Wiberg–Mayer indices in similar orbitals.", "spin_orbit_coupling": "Only degenerate radicals' first-order lowering is counted, from their PBE0 orbitals, or for a free atom from the DFT code's built-in PBE atom."}, "check_against_measurements": "This kind of step is unchecked, as the check had no such case. On 16 measured enthalpies of reductive elimination (of H2, CH4, SiH4 or a halogen, mostly from groups 13 and 14), ωB97M-V is off by a mean of 11 kJ/mol (3.7%), and passes the marks that were set beforehand.", "check_of_the_search": "Of 139 random reactions that were searched again, with 2.5 times the effort and other random starts, 0 of 263 species and 2 of 32 saddles came out over 4 kJ/mol lower. The largest fall in a barrier was 41 kJ/mol (13%). The reaction enthalpies moved by a mean of 0.1 kJ/mol (0.04%). That leaves out 1 whose repeat hadn't ended.", "products_less_reactants": {"enthalpy_at_298_K_kJ_per_mol": {"ωB97M-V": 146.5, "PBE0-D3(BJ)": 160.4, "r²SCAN-D4": 152.5, "ωB97M(2)": 146.5, "CCSD(T)": 139.3}, "agreement": "The 5 values agree on its sign. They span 21 kJ/mol, or 14% of ωB97M-V's.", "its_parts_kJ_per_mol": {"ωB97M-V electronic energy": 159.4, "spin–orbit shift": 0.0, "PBE0-D3(BJ) zero-point energy": -15.6, "heating to 298 K": 2.7}, "PBE0-D3(BJ)_entropy_at_298_K_J_per_mol_K": 148, "ωB97M-V_Gibbs_energy_at_1_bar_kJ_per_mol": {"298 K": 102, "500 K": 72, "700 K": 42}, "D3(BJ)_dispersion's_part_of_PBE0's_value_kJ_per_mol": 8.9}, "barrier": {"path": "One step, in the reactant's spin, in which a hydrogen moves from the ligand's β carbon to the centre, through a four-membered ring. No other mechanism was searched, and one may be faster.", "search": "It's the lowest found in 16 tries with the learned potential OrbMol-v2, refined in PBE0-D3(BJ). It was followed downhill to both sides in PBE0-D3(BJ) too.", "check_against_measurements": "A check on 9 measured activation energies (of β-hydride elimination from alkyls of B, Al and Ga, and of the decay of SiH4, Si2H6 and GeH4) missed its marks, as only 5 gave a saddle in PBE0. With ωB97M-V added for such saddles, 9 of the same cases give one, and ωB97M-V is off by a mean of 10 kJ/mol (6.3%), and most on Si2H6, whose saddle lies under its products. Its changes between like molecules are 83% off, and too few are clear for a verdict.", "from_the_separate_reactants_to_the_saddle_without_tunnelling": {"enthalpy_at_298_K_kJ_per_mol": {"ωB97M-V": 181.0, "PBE0-D3(BJ)": 177.7, "r²SCAN-D4": 178.0, "ωB97M(2)": 186.1, "CCSD(T)": 186.0}, "agreement": "The 5 values agree on its sign. They span 8 kJ/mol, or 5% of ωB97M-V's.", "its_parts_kJ_per_mol": {"ωB97M-V electronic energy": 188.7, "spin–orbit shift": 0.0, "PBE0-D3(BJ) zero-point energy": -5.6, "heating to 298 K": -2.0}, "PBE0-D3(BJ)_entropy_at_298_K_J_per_mol_K": -15, "ωB97M-V_Gibbs_energy_at_1_bar_kJ_per_mol": {"298 K": 185, "500 K": 188, "700 K": 190}, "D3(BJ)_dispersion's_part_of_PBE0's_value_kJ_per_mol": -1.6}, "saddle_in_PBE0-D3(BJ)": {"imaginary_wavenumber_cm⁻¹": 344, "breaking": [{"bond": "C–H", "length_Å": 1.833, "order": 0.12}, {"bond": "B–C", "length_Å": 1.815, "order": 0.56}], "forming": [{"bond": "B–H", "length_Å": 1.223, "order": 0.76}], "moving_hydrogen's_intrinsic_charge_e": 0.1, "centre's_intrinsic_charge_e": -0.03, "atoms_Å": "B 0.000 0.000 0.000; C -0.649 -0.949 1.480; C 0.432 -1.536 0.864; H -1.661 -1.259 1.250; H -0.524 -0.319 2.351; H -0.958 0.570 0.503; H 0.283 -2.337 0.156; H 1.425 -1.393 1.262; Cl 1.435 1.101 0.192; Cl -0.496 -0.495 -1.679"}}, "rates": {"method": "Transition-state theory for this one path, with no tunnelling or recrossing. It's capped where the step or its reverse would outrun the collisions of hard spheres 5 Å across. It's the forward rate alone, in the high-pressure limit, so a small molecule at a reactor's pressure can be far slower, and a surface far faster. The rates aren't checked against measurements, and an error of 10 kJ/mol changes one 8-fold at 300 °C. The methods share their entropies, whose error can be tenfold too, and isn't in the spread.", "200 °C": {"log10_of_the_rate_per_s": {"ωB97M-V": -7.7, "PBE0-D3(BJ)": -7.3, "r²SCAN-D4": -7.4, "ωB97M(2)": -8.3, "CCSD(T)": -8.3}, "spread_across_methods_in_powers_of_ten": 0.9, "in_ωB97M-V": {"set_by": "the saddle", "ΔH_kJ_per_mol": 180, "log10_of_the_prefactor_of_exp(−ΔH/RT)_per_s": 12.2}}, "300 °C": {"log10_of_the_rate_per_s": {"ωB97M-V": -4.1, "PBE0-D3(BJ)": -3.8, "r²SCAN-D4": -3.9, "ωB97M(2)": -4.6, "CCSD(T)": -4.6}, "spread_across_methods_in_powers_of_ten": 0.8, "in_ωB97M-V": {"set_by": "the saddle", "ΔH_kJ_per_mol": 180, "log10_of_the_prefactor_of_exp(−ΔH/RT)_per_s": 12.2}}, "400 °C": {"log10_of_the_rate_per_s": {"ωB97M-V": -1.6, "PBE0-D3(BJ)": -1.3, "r²SCAN-D4": -1.4, "ωB97M(2)": -2.0, "CCSD(T)": -2.0}, "spread_across_methods_in_powers_of_ten": 0.7, "in_ωB97M-V": {"set_by": "the saddle", "ΔH_kJ_per_mol": 179, "log10_of_the_prefactor_of_exp(−ΔH/RT)_per_s": 12.3}}}, "species": [{"species": "BEtCl2", "name": "dichloro(ethyl)borane", "formula": "C2H5BCl2", "spin": "singlet", "starts_relaxed": {"by the learned potential": 24, "by DFT, until clearly higher": 2}, "in_PBE0-D3(BJ)": {"bonds_to_the_centre": [{"ligand": "Et", "count": 1, "distances_Å": {"B–C": 1.556}, "bond_order": 1.02, "relaxed_force_constant_N_per_m": 384, "ligand's_intrinsic_charge_e": -0.09}, {"ligand": "Cl", "count": 2, "distances_Å": {"B–Cl": 1.749}, "bond_order": 1.22, "relaxed_force_constant_N_per_m": 341, "ligand's_intrinsic_charge_e": -0.07}], "angles_degrees": {"C–B–Cl": [120, 123], "Cl–B–Cl": [118]}, "centre's_charge_e": {"intrinsic": 0.24, "Bader": 2.02}, "dipole_moment_D": 1.52, "highest_filled_level_eV": -8.89, "orbital_gap_eV": 7.64, "zero_point_energy_kJ_per_mol": 188.7, "entropy_at_298_K_J_per_mol_K": 339, "strongest_harmonic_infrared_bands_[cm⁻¹,km/mol]": [[917, 244], [972, 70], [1072, 107], [1105, 62], [1336, 45]], "atoms_Å": "B 0.000 0.000 0.000; C -1.359 -0.590 2.177; C -0.598 -1.075 0.953; H -1.732 -1.428 2.767; H -0.724 0.018 2.823; H -2.214 0.026 1.894; H -1.230 -1.723 0.331; H 0.233 -1.731 1.243; Cl -0.181 1.716 0.285; Cl 0.895 -0.495 -1.424"}}, {"species": "BHCl2", "name": "dichloroborane", "formula": "HBCl2", "spin": "singlet", "starts_relaxed": {"by the learned potential": 16, "by DFT, until clearly higher": 3}, "in_PBE0-D3(BJ)": {"bonds_to_the_centre": [{"ligand": "H", "count": 1, "distances_Å": {"B–H": 1.186}, "bond_order": 0.95, "relaxed_force_constant_N_per_m": 395, "ligand's_intrinsic_charge_e": 0.03}, {"ligand": "Cl", "count": 2, "distances_Å": {"B–Cl": 1.734}, "bond_order": 1.27, "relaxed_force_constant_N_per_m": 369, "ligand's_intrinsic_charge_e": -0.05}], "angles_degrees": {"Cl–B–Cl": [121], "Cl–B–H": [120]}, "centre's_charge_e": {"intrinsic": 0.07, "Bader": 2.01}, "dipole_moment_D": 0.47, "highest_filled_level_eV": -9.27, "orbital_gap_eV": 7.47, "zero_point_energy_kJ_per_mol": 39.0, "entropy_at_298_K_J_per_mol_K": 268, "strongest_harmonic_infrared_bands_[cm⁻¹,km/mol]": [[745, 27], [783, 9], [911, 177], [1095, 256], [2697, 69]], "atoms_Å": "B 0.000 0.000 0.000; H -0.209 -0.085 -1.164; Cl 1.224 1.085 0.574; Cl -0.923 -0.961 1.110"}}, {"species": "C2H4", "name": "ethylene", "formula": "C2H4", "smiles": "C=C", "spin": "singlet"}], "run_times": ["search over shapes, conformers and spins, with the learned potential OrbMol-v2, 3 runs (4 to 10 atoms): 14 to 41 s each on 4 vCPUs (AMD EPYC).", "PBE0-D3(BJ) relaxations and vibrations, in the DFT code, 3 runs (4 to 10 atoms): 10 to 135 s each on 4 vCPUs (AMD EPYC).", "single points in four functionals, with PBE0's charges and bond orders, in the DFT code, 4 runs (4 to 10 atoms): 17 to 72 s each on 4 vCPUs (AMD EPYC).", "CCSD(T) in a triple-zeta basis, and MP2 in a quadruple-zeta one, in the DFT code, 2 runs (10 atoms): 47 to 52 s each on 8 vCPUs (AMD EPYC).", "CCSD(T) in a triple-zeta basis, and MP2 in a quadruple-zeta one, in the DFT code, 2 runs (4 to 6 atoms): 5 to 15 s each on 4 vCPUs (AMD EPYC).", "search for the saddle point, with the learned potential OrbMol-v2 (10 atoms): 90 s on 4 vCPUs (AMD EPYC).", "PBE0-D3(BJ) saddle search and vibrations, in the DFT code (10 atoms): 201 s on 4 vCPUs (AMD EPYC)."]}